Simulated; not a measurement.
{"formula": "LiGaS2", "space_group": "Pna2_1", "property": "an insulator's gap by GW with its levels iterated, and r²SCAN's screening held", "method": {"name": "evGW₀, starting from the crystal as relaxed in r²SCAN", "program": "VASP 6.6.1; our DFT code", "as_run": ["evGW₀, by VASP on top of our DFT code's G₀W₀, on the structure that r²SCAN relaxed in our DFT code, without spin–orbit coupling or phonons. The levels in G are iterated, while the orbitals and the screening stay r²SCAN's."], "by_quantity": ["band gap, least direct gap: evGW₀"], "in_general": "The quasiparticle levels are put back into the Green's function until they reproduce themselves, while the orbitals and the screening stay r²SCAN's. That suits s and p semiconductors, and fails where r²SCAN's bands are poor. Spin–orbit coupling and phonons are left out. On nine simple solids it missed measured gaps, with phonons' effect removed, by 0.1 eV on average and 0.4 at worst. Our DFT code calculates the first step and VASP the further cycles. Our own scripts extrapolate the first step in plane waves and k-points, add the cycles' change, and interpolate onto denser bands."}, "notes": ["evGW₀, by VASP on top of our DFT code's G₀W₀, on the structure that r²SCAN relaxed in our DFT code, without spin–orbit coupling or phonons. The levels in G are iterated, while the orbitals and the screening stay r²SCAN's."], "structure": {"cell": {"a": 6.532, "b": 7.87, "c": 6.244}, "sites": [["Li", "4a", 0.0854, 0.1224, 0], ["Ga", "4a", 0.0734, 0.626, 0.0037], ["S", "4a", 0.0663, 0.6163, 0.3699], ["S", "4a", 0.0944, 0.1363, 0.3892]], "relaxed_in": "r²SCAN", "starting_structure": "a measured one from the Crystallography Open Database"}, "values": {"band_gap_by_evGW₀_in_eV": 5.13, "least_direct_gap_by_evGW₀_in_eV": 5.13}, "notes_on_the_results": {"notes": ["Band gap by evGW₀: 5.13 eV, direct, at Γ.", "Between the two edge states r²SCAN gives a gap of 3.66 eV, one step of GW from it gives 4.90 and evGW₀ gives 5.13.", "One step keeps only the share Z of the correction, 0.78 at the top and 0.81 at the bottom, and iterating the levels restores part of the rest.", "Convergence: the first step is our DFT code's, extrapolated in its k-mesh and basis, with a remainder that is fitted to higher cutoffs in small cells. What the cycles add to it is VASP's, on 4 k-points with the screening cut off at 100 eV. The numerical error is about ±0.08 eV, its largest part from the first step's extrapolations."], "on_the_method": {"caveats": ["The numerical error is about ±0.08 eV, its largest part from the first step's extrapolations."], "uncertainty_of_the_calculation": {"band gap": "0.08 eV"}}}, "run_times": {"this_calculation": ["Our DFT code, G₀W₀@r²SCAN quasiparticle energies with their ground state, 5 runs (16 atoms): from 7 s (2 k-points, 785 bands, 100 eV screening cutoff) to 72 s (16 k-points, 785 bands, 100 eV screening cutoff) on 4 vCPUs (AMD EPYC), summing to 2.7 min.", "Our DFT code, G₀W₀@r²SCAN quasiparticle energies with their ground state (16 atoms, 2 k-points, 3,128 bands, 260 eV screening cutoff): 47 s on 16 vCPUs (AMD EPYC).", "Our DFT code, r²SCAN single point with band energies (16 atoms, 36 k-points, bands at 2 k-points): 7 s on 4 vCPUs (AMD EPYC)."]}}